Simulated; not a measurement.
{"title": "The residual resistivity of W2N (fcc metal with ordered N in half of its octahedral holes) with O on sites of N, 12.0 for each 100 of all its sites, which is 36% of its N sites", "composition, at.%": {"W": 66.7, "N": 21.4, "O": 12.0}, "the perfect crystal": "W2N (fcc metal with ordered N in half of its octahedral holes), I4_1/amd (141)", "series": ["The residual resistivity of W2N (fcc metal with ordered N in half of its octahedral holes) with O on sites of N", "The residual resistivity of W2N (fcc metal with ordered N in half of its octahedral holes) with defects, about 12 for each 100 of all the crystal's sites", "The residual resistivity of nitrides with O on sites of N, about 12 for each 100 of all the crystal's sites"], "method": "The Kubo–Greenwood formula, summed by our own script on the levels and velocities of plane-wave PAW DFT in VASP 6.6.1, in r²SCAN, PBEsol and LDA, all on structures that PBEsol relaxed at 520 eV on 2×2×2 k-points. Each method has one self-consistent run on each cell, on 8 other inequivalent k-points, at 400 eV, with a Gaussian smearing of 0.1 eV and the PBE PAW datasets N, O and W. The runs have no spin, and no moments were tried. A periodic cell conducts perfectly by itself, so each one's conductivity, as a mean over directions, was summed with an added scattering rate η of 0.1 to 0.5 eV (a Lorentzian's half width), and fitted to 1/(ρ + aη) + cη. The result is the cells' mean ρ, and the extrapolation is our own. The atoms are at rest, so it leaves out phonons, as well as grain boundaries, surfaces, spin–orbit coupling and localisation beyond the cell.", "structures found by": "Three supercells of different shapes each had 128 W and 64 N sites. In each, 23 random N atoms were replaced by O. Each cell was shaken and relaxed on the learned potential PET-MAD, and PBEsol then relaxed its atoms and its cell. The disorder is frozen in, and wasn't annealed. We didn't calculate whether the crystal would hold so much, or would hold it in this form, so a real film may instead have other defects, clusters or a second phase.", "our tests": "We compared about 680 of our results with about 3 defects for each 100 sites, in PBEsol, with the dilute limit by another method and program, which they needn't match exactly. In hosts with ample carriers, about 530 defects with no spin gave a median of 0.99 times that limit, with four fifths between 0.78 and 1.22 times, and all between 0.3 and 2.5. Another 70 weak scatterers, whose limit is under 5 µΩ·cm, gave 0.8 to 2.3 times, and 34 that were run with spin 0.2 to 1.9. In semimetals and other hosts with few carriers, 46 gave 0.1 to 3.3 times. That leaves out the cases that we call unresolved and ten whose guests lay in another place, and no larger amount was compared. The functionals share these errors, so their spread is no bound on them.", "lab check": "This method narrowly passed its lab check on crystals. r²SCAN (or PBEsol, for three with moments) was off by a factor of 1.32 on average, where our limit for passing is 1.35, against the measured residual resistivities of 21 crystals with 2 to 26% of vacancies or solutes. It gave 0.6 to 1.3 times the measured value, but 3.5 times for one nitride whose perfect crystal is unstable. It put in the right order all ten pairs that differ only in amount, and whose measured values differ by over 20%. None had interstitials or exchanged atoms, and none was of NiAl, TiN, Ru, Mo, Rh or Ir.", "doubts": ["Some of these results are doubtful; see the notes after them."], "results": {"r²SCAN": {"the residual resistivity, in µΩ·cm": 42.3, "the same from each cell alone, µΩ·cm": [40.5, 49.1, 37.2], "the same from η of 0.2 to 0.6 eV, µΩ·cm": 45.3, "the same for the perfect crystal, which should give zero, µΩ·cm": 2.6, "states at the Fermi level, per eV and atom": 0.52, "the perfect crystal's states there": 0.56}, "PBEsol": {"the residual resistivity, in µΩ·cm": 41.2, "the same from each cell alone, µΩ·cm": [38.7, 48.8, 36.1], "the same from η of 0.2 to 0.6 eV, µΩ·cm": 44.2, "the same for the perfect crystal, which should give zero, µΩ·cm": 2.8, "states at the Fermi level, per eV and atom": 0.56, "the perfect crystal's states there": 0.6}, "LDA": {"the residual resistivity, in µΩ·cm": 41.0, "the same from each cell alone, µΩ·cm": [38.4, 48.7, 35.9], "the same from η of 0.2 to 0.6 eV, µΩ·cm": 44.0, "the same for the perfect crystal, which should give zero, µΩ·cm": 2.8, "states at the Fermi level, per eV and atom": 0.56, "the perfect crystal's states there": 0.6}}, "the methods' range, as % of their mean": 3, "the resistivity over the number of defects for each 100 of all the sites, µΩ·cm": {"r²SCAN": 3.5, "PBEsol": 3.4, "LDA": 3.4}, "each element's rough share of the states at the Fermi level within the atoms' spheres, in r²SCAN, %": {"W": 95, "N": 3, "O": 2}, "the relaxed cells, in PBEsol": {"density, g/cm³": 17.6, "the perfect crystal's density, g/cm³": 17.8, "swelling over the perfect crystal with as many sites, % by volume (unsure by 0.5 points or more)": 1.1, "the largest principal strain of any cell against the perfect crystal, at equal volumes, % (unsure by up to 2 points)": 2.8, "rms move of the atoms from their sites, Å": 0.14, "shortest and typical distance from an atom of the first element to the nearest of the second, Å": {"O–O": [2.38, 2.83], "O–N": [2.52, 2.67], "O–W": [2.0, 2.1], "N–N": [2.72, 2.82], "N–W": [2.02, 2.07], "W–W": [2.6, 2.68]}}, "the first cell": {"vectors, Å": [[-6.628, -10.646, -4.037], [10.762, -6.381, -3.601], [2.483, -6.413, 11.742]], "atoms, Å": [["N", 2.05, -12.81, -1.95], ["N", 4.47, -17.01, 0.17], ["N", 6.53, -14.9, -3.59], ["N", 6.35, -12.76, -1.7], ["N", 6.7, -19.17, 4.18], ["N", -4.22, -12.79, -0.05], ["N", 6.4, -17.02, -1.75], ["N", -2.16, -10.68, -3.95], ["N", -2.25, -8.52, -1.97], ["N", -2.0, -14.92, 3.92], ["N", -2.07, -12.79, 5.85], ["N", 0.03, -12.82, -0.05], ["N", 2.18, -10.64, -3.84], ["N", 2.03, -8.53, -1.87], ["N", 2.35, -14.93, 3.89], ["N", 2.25, -12.82, 5.85], ["N", 4.25, -10.66, 2.02], ["N", 6.5, -10.62, -3.62], ["N", 6.36, -8.54, -1.77], ["N", 6.69, -14.88, 4.11], ["N", -1.96, -10.65, 3.84], ["N", -0.1, -6.35, 2.0], ["N", 0.26, -12.8, 7.8], ["N", 0.2, -10.63, 9.71], ["N", 2.33, -10.67, 3.95], ["N", 2.28, -8.54, 5.93], ["N", 4.35, -8.5, 0.1], ["N", 4.64, -12.79, 7.89], ["N", 6.62, -8.55, 5.91], ["N", 2.08, -17.06, -1.86], ["N", 8.97, -12.76, 8.0], ["N", 4.33, -19.22, 2.17], ["N", 0.09, -4.25, 0.0], ["N", -0.02, -2.1, 1.97], ["N", 0.25, -8.54, 7.83], ["N", 2.37, -6.4, 3.95], ["N", 2.29, -4.27, 5.94], ["N", -2.26, -12.8, -1.98], ["N", 4.57, -8.56, 7.87], ["N", -2.12, -17.05, 5.86], ["N", 0.0, -14.92, 1.91], ["O", 2.28, -14.94, -3.77], ["O", 2.48, -19.17, 3.99], ["O", 2.14, -17.17, 5.82], ["O", 4.3, -14.93, 2.07], ["O", 6.36, -17.08, 6.02], ["O", -0.1, -10.59, 1.94], ["O", 4.61, -12.75, 0.12], ["O", 6.54, -12.91, 6.01], ["O", 8.84, -12.61, 0.36], ["O", 8.45, -10.67, 2.19], ["O", 8.55, -14.82, 2.28], ["O", 0.09, -8.58, 0.03], ["O", 4.12, -6.42, 1.99], ["O", 4.46, -10.65, 9.76], ["O", 6.95, -10.59, 4.04], ["O", 9.01, -8.47, 0.28], ["O", 6.21, -4.28, -1.83], ["O", 11.12, -10.65, 4.33], ["O", 10.73, -12.76, 6.15], ["O", 4.69, -4.31, 0.07], ["O", 0.26, -17.08, 0.02], ["O", -6.39, -10.65, -3.98], ["O", 3.85, -14.91, -5.65], ["W", 2.19, -14.92, -1.63], ["W", 4.46, -14.93, -3.6], ["W", 4.32, -14.93, -0.04], ["W", 2.09, -14.84, 1.79], ["W", 2.27, -19.24, 6.1], ["W", 4.58, -19.18, 4.3], ["W", 2.0, -12.69, -4.04], ["W", -0.07, -12.82, -2.16], ["W", 4.48, -17.16, 2.28], ["W", 6.58, -17.04, 0.36], ["W", 6.63, -17.02, 3.92], ["W", 4.32, -17.01, 5.82], ["W", 6.57, -14.87, -1.48], ["W", -2.18, -8.51, 0.13], ["W", -2.04, -8.62, 3.76], ["W", 6.49, -14.89, 1.99], ["W", 4.29, -12.82, -5.46], ["W", -1.94, -12.79, 7.96], ["W", 6.44, -12.75, -3.8], ["W", 4.22, -12.81, -1.98], ["W", -4.22, -12.8, 2.08], ["W", -2.14, -12.78, 0.12], ["W", -2.08, -12.78, 3.74], ["W", 6.57, -19.19, 2.07], ["W", -2.14, -10.66, -1.83], ["W", -0.04, -10.61, -3.8], ["W", -0.04, -10.72, -0.19], ["W", -2.25, -10.66, 1.75], ["W", -1.96, -14.92, 6.03], ["W", 0.13, -14.95, 4.02], ["W", 0.23, -14.94, 7.65], ["W", -4.3, -8.5, -2.1], ["W", 0.05, -12.84, 2.08], ["W", 2.08, -12.74, 0.15], ["W", 2.19, -12.8, 3.75], ["W", 0.12, -12.81, 5.71], ["W", 2.13, -10.66, -1.74], ["W", 4.33, -10.67, -3.63], ["W", 4.24, -10.61, -0.09], ["W", 2.19, -10.68, 1.85], ["W", 2.32, -14.87, 6.0], ["W", 4.49, -14.94, 4.18], ["W", 4.48, -14.92, 7.75], ["W", -0.09, -8.52, -2.1], ["W", 4.37, -12.75, 2.22], ["W", 6.65, -12.77, 0.39], ["W", 6.52, -12.79, 3.87], ["W", 4.34, -12.79, 5.79], ["W", 6.54, -10.65, -1.53], ["W", 8.6, -10.67, -3.52], ["W", 8.64, -10.54, 0.09], ["W", 6.38, -10.66, 1.97], ["W", 6.71, -15.0, 6.22], ["W", 8.82, -14.99, 4.36], ["W", 6.35, -8.49, -3.87], ["W", 4.22, -8.5, -2.01], ["W", 8.83, -12.74, 2.49], ["W", 0.23, -6.35, 4.1], ["W", 10.96, -12.87, 4.05], ["W", 8.69, -12.79, 5.88], ["W", -2.0, -10.74, 5.94], ["W", 0.15, -10.64, 4.07], ["W", 0.11, -10.67, 7.59], ["W", 8.92, -17.07, 6.03], ["W", 0.03, -8.42, 2.18], ["W", 2.22, -8.55, 0.25], ["W", 2.23, -8.53, 3.8], ["W", 0.22, -8.54, 5.73], ["W", -2.19, -6.41, -1.84], ["W", 2.4, -12.79, 7.96], ["W", -0.08, -6.31, -0.14], ["W", 8.58, -12.8, -1.78], ["W", 2.34, -10.64, 6.05], ["W", 4.37, -10.66, 4.12], ["W", 4.5, -10.68, 7.62], ["W", 2.28, -10.67, 9.63], ["W", 4.4, -8.56, 2.22], ["W", 6.42, -8.51, 0.34], ["W", 6.56, -8.53, 3.81], ["W", 4.5, -8.52, 5.75], ["W", 2.07, -6.48, -1.74], ["W", 6.71, -12.72, 8.14], ["W", 4.23, -6.38, -0.13], ["W", 2.04, -6.37, 1.85], ["W", 6.68, -10.6, 6.12], ["W", 8.99, -10.63, 4.28], ["W", 8.78, -10.71, 7.77], ["W", 4.12, -4.19, -1.98], ["W", 8.86, -8.49, 2.4], ["W", 11.07, -8.58, 0.48], ["W", 4.36, -19.1, 0.06], ["W", 2.16, -19.18, 1.88], ["W", 6.45, -6.49, -1.61], ["W", 11.02, -12.78, 8.25], ["W", 8.67, -6.39, 0.04], ["W", 6.66, -6.4, 1.95], ["W", 11.13, -10.63, 6.45], ["W", -4.09, -14.95, 4.02], ["W", 6.65, -21.27, 3.99], ["W", 1.86, -14.92, -5.89], ["W", 0.06, -4.23, 2.13], ["W", 2.13, -4.27, 0.16], ["W", 2.32, -4.28, 3.79], ["W", 11.02, -10.64, 2.18], ["W", 11.08, -14.92, 6.33], ["W", 2.4, -8.49, 8.04], ["W", -0.06, -2.18, -0.14], ["W", 8.58, -8.49, -1.84], ["W", 2.37, -6.41, 6.09], ["W", 4.42, -6.38, 4.1], ["W", 4.52, -6.42, 7.76], ["W", 2.46, -6.4, 9.71], ["W", 4.44, -4.23, 2.18], ["W", 0.06, -14.98, -3.76], ["W", -0.1, -14.9, -0.2], ["W", -2.15, -14.96, 1.81], ["W", 4.59, -8.47, 10.03], ["W", 6.62, -8.55, 8.04], ["W", -2.33, -12.75, -4.08], ["W", -4.42, -12.81, -2.16], ["W", 0.06, -17.06, 2.12], ["W", 2.36, -17.03, 0.27], ["W", 2.19, -16.99, 3.69], ["W", 0.03, -17.09, 5.68], ["W", 4.26, -17.08, -5.47], ["W", -4.3, -10.59, -3.78], ["W", -4.36, -10.67, -0.26], ["W", 4.29, -17.05, -1.94]]}, "notes_on_the_results": {"doubts": ["In our other runs this crystal has imaginary harmonic phonons in PBEsol, though those hadn't converged with their meshes, and the perfect supercell's atoms moved little here. "]}, "run_times": ["relaxations with the learned potential PET-MAD, and not DFT, 4 runs (192 atoms): 22 to 617 s each on 4 vCPUs (Intel Xeon).", "PBEsol relaxation, in VASP, 7 runs (192 atoms): 442 to 5,317 s each on 32 vCPUs (AMD EPYC, Intel Xeon).", "r²SCAN single point with optical matrix elements, in VASP, 6 runs (192 atoms): 1,267 to 2,563 s each on 32 vCPUs (AMD EPYC, Intel Xeon).", "PBEsol single point with optical matrix elements, in VASP, 6 runs (192 atoms): 1,005 to 2,355 s each on 32 vCPUs (AMD EPYC, Intel Xeon).", "LDA single point with optical matrix elements, in VASP, 6 runs (192 atoms): 734 to 1,684 s each on 32 vCPUs (AMD EPYC, Intel Xeon)."]}